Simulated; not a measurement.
{"formula": "RbZn4P3", "space_group": "P4/mmm", "property": "elastic stiffness", "method": {"name": "r²SCAN, from the stresses under strains of about 1% with the atoms relaxed, at 0 K", "program": "dft", "known_error": "In our tests of r²SCAN on semiconductors and insulators without moments, the bulk modulus was typically 6% from the measured one (167 crystals), and the shear modulus 4%, mostly too high (57)."}, "notes": ["The constants are the independent ones, in Voigt's notation, with x along a and y in the plane of a and b.", "The first three moduli are a polycrystal's, as Hill's means of Reuss's and Voigt's bounds, and they give the sound speeds and the Debye temperature. The hydrostatic bulk modulus is a single crystal's, in the limit of zero pressure. The minimum conductivity is Cahill's estimate of what vibrations alone would carry in the same solid fully disordered, at high temperature, and isn't the crystal's.", "An elastically stable crystal can still have unstable vibrations."], "caution": "The crystal's structure or ground state is in some doubt; see the notes after the results.", "values": {"bulk_modulus_GPa": 43.1, "shear_modulus_GPa": 25.5, "young_modulus_GPa": 64.0, "poisson_ratio": 0.25, "elastically_stable": true, "elastic_constants_GPa": {"C11": 117, "C12": 16.0, "C13": 18.9, "C33": 61.5, "C44": 17.2, "C66": 23.6}, "density_g_per_cm3": 4.43, "hydrostatic_bulk_modulus_GPa": 41.3, "bulk_modulus_bounds_GPa": [41.3, 44.8], "shear_modulus_bounds_GPa": [23.3, 27.7], "universal_anisotropy_index": 1.0, "bulk_over_shear_modulus": 1.69, "young_moduli_along_x_y_z_GPa": [110, 110, 56.1], "linear_compressibilities_along_x_y_z_per_TPa": [5.7, 5.7, 12.8], "longitudinal_sound_speed_km_per_s": 4.17, "transverse_sound_speed_km_per_s": 2.4, "mean_sound_speed_km_per_s": 2.67, "debye_temperature_K": 289, "minimum_lattice_thermal_conductivity_W_per_m_K": 0.66}, "structure": {"cell": {"a": 4.033, "c": 10.14}, "sites": [["Rb", "1a", 0, 0, 0], ["Zn", "4i", 0, 0.5, 0.3444], ["P", "1b", 0, 0, 0.5], ["P", "2h", 0.5, 0.5, 0.2175]], "relaxed_in": "r²SCAN", "starting_structure": "a measured one from the Crystallography Open Database"}, "ground_state": {"method": "r²SCAN", "program": "dft", "energy_above_hull_meV_per_atom": 0, "magnetic_order": "none"}, "notes_on_the_results": {"notes": ["The remaining notes are on the crystal's structure and ground state.", "Learned potentials relaxed some other structures of this formula and put them higher, and DFT didn't calculate them, so one may still be lower.", "In r²SCAN, a gap as narrow as this crystal's is often half the real one, or less."]}, "run_times": {"this_property": ["r²SCAN relaxation in a fixed cell for the elastic constants, 5 runs (8 atoms, 2,023 k-points): from 12 s (1 step) to 91 s (5 steps) on 16 vCPUs (AMD EPYC), summing to 5.2 min.", "r²SCAN single point for the elastic constants (8 atoms, 2,023 k-points): 10 s on 16 vCPUs (AMD EPYC).", "Together these used 86 vCPU-minutes."]}}